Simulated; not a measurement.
{"formula": "CaAg3Sb2", "space_group": "Immm", "property": "relaxed structure and formation energy", "method": {"name": "r²SCAN", "program": "dft", "known_error": "On compounds other than oxides and halides in our tests, it missed measured formation enthalpies by 0.06 eV per atom and volumes by 1.6% on average. Its competing phases and elements may have used any of our builds. Put on one zero, their energies agreed within 0.13 meV per atom in nine of ten, but about one magnetic run in fifty ended in another state."}, "notes": ["A learned potential took the relaxation's first steps, and DFT finished it. No distortion of lower symmetry was looked for, except any that an order of spins or orbitals brings, so the crystal may be unstable against one.", "The values with spin–orbit coupling rest on a further run, with no atom moved. All the others leave it out.", "The hull is built from a list of measured and predicted phases of these elements, in the same method. Most of those were relaxed by a learned potential and then loosely by DFT, which in a few left the potential's cell as it was.", "In our tests the cohesive energies of 22 transition metals missed by 0.4 eV per atom on average, and a compound carries its elements' errors in proportion.", "The states at the Fermi level are averaged over about 0.1 eV.", "A label such as Ag1 counts that element's sites, in the structure's order.", "The formation energy is relative to fcc Ca, fcc Ag and rhombohedral Sb.", "Our list of phases has no other structure of this formula, so none was compared."], "values": {"formation_energy_eV_per_atom": -0.318, "energy_above_hull_meV_per_atom": 86, "cohesive_energy_eV_per_atom": 2.95, "band_gap_eV": 0.0, "states_at_fermi_level_per_eV_per_atom": 0.14, "unenhanced_sommerfeld_coefficient_mJ_per_K2_per_mol_of_atoms": 0.34, "density_g_per_cm3": 7.14, "volume_Å3_per_atom": 23.54, "magnetic_order": "none", "formation_energy_with_spin_orbit_eV_per_atom": -0.316, "band_gap_with_spin_orbit_eV": 0.0, "states_at_fermi_level_with_spin_orbit_per_eV_per_atom": 0.15, "dimensions_of_bonding": 3, "is_polar": false, "nearest_neighbours_Å": {"Ag–Ag": 2.71, "Ag–Sb": 2.76, "Ca–Ag": 3.14}, "neighbours": {"Ca": "8 Ag (2 at 3.14, 4 at 3.38 and 2 at 3.50 Å), 6 Sb (4 at 3.36 and 2 at 3.43 Å) and 1 Ca at 3.89 Å", "Ag1": "5 Ag (1 at 2.71 and 4 at 3.60 Å), 4 Sb (2 at 2.76 and 2 at 2.98 Å) and 2 Ca at 3.50 Å", "Ag2": "4 Sb (1 at 2.84, 1 at 2.93 and 2 at 3.02 Å), 4 Ag (2 at 2.93 and 2 at 3.60 Å) and 3 Ca (1 at 3.14 and 2 at 3.38 Å)", "Sb1": "4 Ag (2 at 2.76 and 2 at 2.84 Å), 1 Sb at 2.87 Å and 4 Ca at 3.36 Å", "Sb2": "8 Ag (2 at 2.93, 2 at 2.98 and 4 at 3.02 Å) and 2 Ca at 3.43 Å"}, "lowest_mixture_of_other_formulas": [{"formula": "CaAgSb", "space_group": "P-62m", "share_of_atoms": 0.5, "formation_energy_eV_per_atom": -0.808, "structure_is_by_analogy": true}, {"formula": "Ag", "share_of_atoms": 0.333}, {"formula": "Sb", "share_of_atoms": 0.167}], "energy_above_that_mixture_meV_per_atom": 86}, "structure": {"cell": {"a": 4.659, "b": 8.52, "c": 14.229}, "sites": [["Ca", "4i", 0, 0, 0.1366], ["Ag", "4g", 0, 0.341, 0], ["Ag", "8l", 0, 0.2257, 0.3109], ["Sb", "4h", 0, 0.3318, 0.5], ["Sb", "4j", 0.5, 0, 0.3134]], "relaxed_in": "r²SCAN", "before_relaxation": {"source": "a calculated one from the Alexandria database", "space_group": "Immm", "cell": {"a": 4.651, "b": 8.682, "c": 14.28}, "sites": [["Ca", "4i", 0, 0, 0.1377], ["Ag", "4g", 0, 0.3411, 0], ["Ag", "8l", 0, 0.2261, 0.3122], ["Sb", "4h", 0, 0.3332, 0.5], ["Sb", "4j", 0.5, 0, 0.3145]]}}, "notes_on_the_results": {"notes": ["The CaAgSb in the mixture lies 7 meV per atom below a measured form, which is in space group Pnma (COD 1509165).", "No lower state came from starting with parallel spins.", "It has no gap, as the valence and conduction bands overlap, by at least 0.28 eV.", "With spin–orbit coupling it has no gap, as the valence and conduction bands overlap by at least 0.25 eV. Without it there is none, as they overlap by at least 0.28 eV. The two overlaps come from different k-points, so a change in them needn't all be the coupling's."]}, "run_times": {"relaxation_and_ground_state": ["The learned potential PET-MAD, first guess at the structure, which DFT may not use (12 atoms): 16 s on 4 vCPUs (AMD EPYC).", "r²SCAN single point, 4 runs (12 atoms): from 15 s (120 k-points, light settings) to 33 s (120 k-points, spin-polarised, light settings) on 4 vCPUs (Intel Xeon), summing to 98 s.", "r²SCAN single point (12 atoms, 324 k-points): 5 s on 16 vCPUs (AMD EPYC).", "r²SCAN relaxation (12 atoms, 135 k-points, 6 steps): 6 s on 16 vCPUs (AMD EPYC).", "r²SCAN single point with band energies, 3 runs (12 atoms, 192 k-points): from 7 s (bands at 30 k-points) to 54 s (bands at 135 k-points) on 16 vCPUs, summing to 89 s.", "r²SCAN single point with band energies (12 atoms, 192 k-points, bands at 19 k-points): 30 s on 4 vCPUs (Intel Xeon).", "r²SCAN single point with density of states (12 atoms, 80 k-points, 640-point k-mesh for the density of states): 9 s on 16 vCPUs (AMD EPYC).", "r²SCAN+SOC single point with density of states (12 atoms, 80 k-points, 640-point k-mesh for the density of states): 51 s on 16 vCPUs (Intel Xeon).", "r²SCAN+SOC single point with band energies (12 atoms, 80 k-points, bands at 11 k-points): 24 s on 16 vCPUs (Intel Xeon).", "Together these used 59 vCPU-minutes."]}}